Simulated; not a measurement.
{"formula": "HfO2", "space_group": "Pbca", "property": "doping limits", "method": {"name": "r²SCAN supercells of the charged native defects, at one k-point, corrected for their size, and set against HSE06's band edges, with the energies of some that come near setting a limit from a larger supercell of 192 atoms", "program": "VASP 6.6.1, with our DFT code for the band edges and the permittivity, and pydefect 0.10.1 for the correction", "known_error": "Where two crystals' limits differed by 0.75 eV or more, the one with the lower value had reached the higher measured carrier density in 26 of 26 p-type pairs, mostly against three oxides, and 36 of 47 n-type ones, and in wide gaps the limits can be too hopeful by 0.7 eV or more."}, "notes": ["The limits are from vacancies of Hf and O; interstitial Hf and O; the antisites O on Hf and Hf on O. Net charges are in brackets, with any spin. With its electrons paired, each is taken at its usual charges, or, if it has none, at growing charges of both signs, up to one that is too great for it, and beyond 4 only as far as its ions' full charges lead. Unpaired electrons are tried where one of those states has a level for them. A listed state needn't be the defect's stable one anywhere in the gap, and at a high charge may include carriers that the host traps beside it. The supercell has 96 atoms, and its images lie 10.5 Å apart. There, at one mean-value k-point, away from Γ, VASP relaxed 50 defect structures with PBEsol, and then, with r²SCAN, each defect's best at each charge that it held. A relaxation stops, often at its first step in the second functional, once it is predicted to gain under 4 meV more in the first or 8 meV in the second, and that gain is counted. One that runs out of steps may have up to 50 meV left. The size correction (after Kumagai and Oba) uses a static permittivity of 19 to 23 by axis.", "A limit is the Fermi level at which the first of these native defects costs nothing, and says nothing of whether a dopant dissolves or is shallow.", "The remaining notes are on the crystal's structure and ground state.", "The measured crystal that matches it was made under high pressure, and may be only metastable at normal pressure.", "A real form can lie above another if it is made at high pressure or temperature. DFT can also misrank two forms, as r²SCAN puts rutile above anatase, and hcp Co above bcc.", "The gap in r²SCAN is typically 20 to 30% too narrow, by our tests."], "structure": {"cell": {"a": 5.063, "b": 10.012, "c": 5.23}, "sites": [["Hf", "8c", 0.2453, 0.1155, 0.0351], ["O", "8c", 0.0023, 0.0229, 0.7385], ["O", "8c", 0.1275, 0.7102, 0.3742]], "relaxed_in": "r²SCAN", "starting_structure": "a measured one from the Crystallography Open Database"}, "values": {"host_band_gap_eV": 5.97, "p_type_limit_above_valence_band_eV": 1.1, "n_type_limit_below_conduction_band_eV": 0.12, "growth_for_these_limits": "the best for each doping"}, "ground_state": {"method": "r²SCAN", "program": "our DFT code", "energy_above_hull_meV_per_atom": 15, "magnetic_order": "none"}, "notes_on_the_results": {"notes": ["Aligned by the mean electrostatic potential, HSE06's valence-band top lies 0.72 eV below r²SCAN's, and its conduction-band bottom 0.46 eV above r²SCAN's, whose gap is 4.79 eV with the supercell's settings. These values leave out spin–orbit coupling, which hardly changes the ground state's gap. HSE06 can make a gap this wide too narrow, and both limits too hopeful. In our tests the limits were up to 0.7 eV too hopeful in main-group oxides and nitrides, and the gaps fell shortest in salts, while those of titanates and a tantalate were about right. The chemical potentials are bounded by the crystal's competing phases, calculated in our DFT code with r²SCAN at 0 K, and by O₂ at 1000 K and 1 bar, with free energies from CODATA and the NIST-JANAF tables. Any lower form of its own formula is ignored.", "With r²SCAN, VASP also relaxed the defects that come within 0.2 eV of setting a limit in a larger supercell, of 192 atoms whose images lie 14.2 Å apart, and corrected them likewise. That changed their energies by −0.02 eV for the O vacancy (2+) and −0.04 eV for the Hf vacancy (4−). The results include those changes, while the structures and the other defects' energies are the first cell's. The first cell alone gave a p-type limit of 1.09 eV and an n-type limit of 0.11 eV. In our tests, doubling the cell once more moved such defects' pinning levels by 0.03 eV on average, either way, and by 0.16 at most.", "p-type limit: 1.10 eV, counted from the valence-band top into the gap. With the Fermi level there, the O vacancy (2+) costs nothing. This is in the growth that favours p-type doping most, with chemical potentials, counted from the elements at 0 K, of −9.16 eV for Hf and −1.10 eV for O, in equilibrium with O₂ gas at 1000 K and 1 bar.", "In that growth, with the Fermi level at the valence-band top, the formation energies, in the order in which the donors would pin it, are −2.19 eV for the O vacancy (2+), −3.48 eV for Hf on O (6+), −0.82 eV for interstitial Hf (5+, spin 1/2), −0.27 eV for interstitial Hf (4+), 0.08 eV for Hf on O (5+, spin 1/2), 4.11 eV for Hf on O (4+), 3.36 eV for interstitial Hf (3+, spin 1/2), 1.59 eV for the O vacancy (+, spin 1/2), 7.77 eV for Hf on O (3+, spin 1/2), 11.53 eV for Hf on O (2+), 7.47 eV for O on Hf (+, spin 1/2) and 15.49 eV for Hf on O (+, spin 1/2). Around the O vacancy (2+), its 4 nearest Hf (at first 2.14 to 2.21 Å away) move about 0.2 Å outwards, and its 4 nearest O (at first 2.53 Å away) move about 0.25 Å inwards.", "n-type limit: 0.12 eV, counted from the conduction-band bottom into the gap. With the Fermi level there, the Hf vacancy (4−) costs nothing. By HSE06's edges that is too near the edge to tell whether n-type doping is hindered. This is in the growth that favours n-type doping most, with chemical potentials, counted from the elements at 0 K, of −0.07 eV for Hf and −5.65 eV for O, in equilibrium with solid Hf₆O (structure by analogy). The limit depends on how stable solid Hf₆O really is, for which only a predicted structure was used.", "In that growth, with the Fermi level at the conduction-band bottom, the formation energies, in the order in which the acceptors would pin it, are −0.49 eV for the Hf vacancy (4−), 0.88 eV for O on Hf (6−), 0.51 eV for interstitial O (2−), 3.90 eV for O on Hf (5−, spin 1/2), 3.55 eV for the Hf vacancy (3−, spin 1/2), 6.84 eV for O on Hf (4−), 9.83 eV for O on Hf (3−, spin 1/2), 4.42 eV for interstitial O (−, spin 1/2), 13.17 eV for O on Hf (2−) and 17.40 eV for O on Hf (−, spin 1/2). Around the Hf vacancy (4−), its 7 nearest O (at first 2.04 to 2.21 Å away) move about 0.2 Å outwards.", "O on Hf (2+) is left out, since it doesn't hold that charge here, and takes electrons from the valence band or from distant atoms. Hf on O (2−) and Hf on O (−) are left out, since each doesn't hold that charge here, and gives electrons to the conduction band or to distant atoms. Whether a defect holds a charge was tested only in PBEsol or r²SCAN, so a state that is left out might be held with the Fermi level between r²SCAN's band edge and HSE06's. The n-type limit lies beyond r²SCAN's own band edge, so such a state could pin the Fermi level sooner.", "The remaining notes are on the crystal's structure and ground state.", "The crystal lies 15 meV per atom above another structure of this formula, a measured one (COD 1528988) in space group P2_1/c."]}, "run_times": {"this_property": ["Our DFT code, r²SCAN single point (24 atoms, 48 k-points): 27 s on 4 vCPUs (AMD EPYC 7R43).", "Our DFT code, HSE06 single point with band energies (24 atoms, 18 k-points, bands at 8 k-points): 4.3 min on 16 vCPUs (Intel Xeon).", "Our DFT code, r²SCAN single point with band energies (24 atoms, 64 k-points, bands at 4 k-points): 20 s on 4 vCPUs (AMD EPYC).", "Our DFT code, r²SCAN DFPT Γ-point phonons, permittivity and Born charges with their ground state (24 atoms, 48 k-points, further k-points of its own for the field's response): 2.5 min on 4 vCPUs (AMD EPYC 9R05).", "pydefect, finite-size charge corrections, 75 runs: 2 to 3 s each on 4 vCPUs, summing to 3.4 min.", "Its runs, timed or not, include those on the perfect crystal, and any on an element, but not those behind its hull of competing phases."]}}